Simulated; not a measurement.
{"formula": "Mg4Au5Sb", "space_group": "P4/mmm", "property": "plasma frequency and Fermi velocity", "method": {"name": "r²SCAN", "program": "The DFT code and BoltzTraP2 26.3.1", "known_error": "In our tests on 28 metals, its plasma frequencies missed the measured ones by 13% in the median and were mostly too high, most of all in the magnets Fe and FeSn, at 1.7 and 2.6 times the measured."}, "notes": ["BoltzTraP2 interpolated the bands from 304 irreducible k-points. The sums over the Fermi surface are at 300 K, without spin–orbit coupling. The plasma frequency is Drude's, unscreened. All electrons are taken to have one mean free path λ, which isn't calculated. Correlations that make electrons heavier are left out."], "values": {"plasma_frequency_eV": 6.26, "rms_fermi_velocity_1e5_m_per_s": 10.2, "resistivity_times_mean_free_path_1e-16_ohm_m2": 13.4, "lowest_plasma_frequency_eV": 4.99, "highest_plasma_frequency_eV": 6.8, "resistivity_times_mean_free_path_along_best_axis_1e-16_ohm_m2": 11.5, "resistivity_times_mean_free_path_along_worst_axis_1e-16_ohm_m2": 20.5}, "structure": {"cell": {"a": 3.324, "c": 16.742}, "sites": [["Mg", "2g", 0, 0, 0.0958], ["Mg", "2g", 0, 0, 0.2873], ["Au", "1c", 0.5, 0.5, 0], ["Au", "2h", 0.5, 0.5, 0.1925], ["Au", "2h", 0.5, 0.5, 0.3769], ["Sb", "1b", 0, 0, 0.5]], "relaxed_in": "r²SCAN", "starting_structure": "a calculated one from the Alexandria database"}, "ground_state": {"method": "r²SCAN", "program": "dft", "energy_above_hull_meV_per_atom": 88, "magnetic_order": "none"}, "notes_on_the_results": {"notes": ["The plasma frequency is 6.80 eV in the ab plane and 4.99 along c, with a root mean square of 6.26. On their own k-mesh, these sums have 0.27 states per eV and atom at the Fermi level.", "The resistivity times λ is 11.5 × 10⁻¹⁶ Ω m² in the ab plane and 20.5 along c, with a harmonic mean of 13.4."]}, "run_times": {"this_property": ["r²SCAN single point with band energies (10 atoms, 288 k-points, bands at 56 k-points): 18 s on 4 vCPUs (AMD EPYC).", "r²SCAN single point with band energies, 4 runs (10 atoms, 288 k-points): from 10 s (bands at 128 k-points) to 20 s (bands at 320 k-points) on 16 vCPUs (AMD EPYC), summing to 62 s.", "BoltzTraP2, band interpolation and Boltzmann transport, 3 runs (10 atoms, 6 bands): from 13 s (128 irreducible k-points) to 19 s (304 irreducible k-points) on 4 vCPUs (AMD EPYC), summing to 46 s.", "Together these used 21 vCPU-minutes."]}}